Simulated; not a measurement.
{"formula": "CsCeCuS3", "space_group": "Cmcm", "property": "lattice thermal conductivity", "of": {"temperature_K": 600}, "method": {"name": "the phonons' Boltzmann equation with three-phonon, four-phonon and isotope scattering, and wave-like tunnelling between branches, on forces from r²SCAN+rVV10", "program": "The DFT code, phono3py 4.13 and FourPhonon 1.3, with our own scripts for the force constants", "known_error": "In our test of r²SCAN near 300 K on 7 crystals with such strongly damped phonons, it was typically a factor of 1.4 from the measured value, and mostly too low."}, "notes": ["The crystal is taken as perfectly ordered, and any mixing of its elements on one kind of site, as in a solid solution, would usually lower the conductivity, and greatly if their masses differ widely.", "The conductivity is a mean over directions, for the perfect lattice as it is at 0 K, whether or not that survives to this temperature.", "The force constants were fitted to the forces in 118 randomly displaced supercells, with Born charges found by perturbation theory with r²SCAN.", "The strongest bonds set the cubic forces' share, which says little of a loosely held atom.", "The carriers' medians are weighted by the heat that each mode carries, and that of the free path needn't be the product of the other two. These medians follow whichever modes still carry the heat, so more scattering can raise them.", "The carriers' speed along a direction is only its part that way, and the figures that name no direction are of the mean.", "Branches are counted from the lowest at each wavevector.", "The phonons' mesh has 750 wavevectors, and a listed mode's share of the heat is that of all its equivalent wavevectors together. The modes nearest Γ also stand for the longer waves that the mesh misses, so their shares, and those of the lowest frequencies, depend on the mesh. The four-phonon rates are sampled at random, so the lifetime and share of a mode that is scattered mostly that way can be far off.", "Tunnelling between branches is in the conductivity, and is left out of the shares of the heat and of the medians.", "An element's sites are numbered in the order in which the structure lists them.", "Wavevectors q are in the reciprocal axes of the conventional cell.", "The remaining notes are on the crystal's structure and ground state.", "r²SCAN leaves the 4f electron of trivalent Ce at the Fermi level, which can make an insulator a metal. A partly filled 4f shell has several states in r²SCAN, and a calculation can end in one that is up to 0.1 eV per atom above the lowest.", "r²SCAN+rVV10 puts Cu's and Ag's filled d levels too high, so such a compound's gap is typically 0.6 to 1.1 eV too narrow, and can close."], "caution": "Some of these results are doubtful; see the notes after them.", "structure": {"cell": {"a": 4.023, "b": 15.088, "c": 10.41}, "sites": [["Cs", "4c", 0, 0.2606, 0.25], ["Ce", "4a", 0, 0, 0], ["Cu", "4c", 0, 0.5351, 0.25], ["S", "4c", 0, 0.9488, 0.25], ["S", "8f", 0, 0.3852, 0.5625]], "relaxed_in": "r²SCAN+rVV10", "starting_structure": "a calculated one from the Materials Project"}, "values": {"conductivity_W_per_m_K": 1.1, "conductivity_by_axis_W_per_m_K": {"a": 1.5, "b": 0.56, "c": 1.3}, "isotopically_pure_conductivity_W_per_m_K": 1.1, "conductivity_in_100_nm_grains_W_per_m_K": 0.97, "conductivity_by_axis_within_one_100_nm_grain_W_per_m_K": {"a": 1.3, "b": 0.45, "c": 1.2}, "frequency_below_which_heat_is_carried_in_100_nm_grains_cm-1": {"50%": 55, "90%": 144}, "percent_of_heat_by_the_lowest_three_branches_in_100_nm_grains": 46, "lattice_thermal_diffusivity_mm2_per_s": 0.72, "isochoric_heat_capacity_MJ_per_m3_K": 1.55, "heat_carriers": {"median_free_path_nm": 7.2, "median_speed_km_per_s": 1.8, "median_lifetime_ps": 4.9, "percent_of_heat_capacity_that_carries_half_the_heat": 2.5}, "heat_carriers_along_the_best_direction": {"median_speed_km_per_s": 1.4, "median_lifetime_ps": 4.8, "percent_of_heat_capacity_that_carries_half_the_heat": 1.9}, "heat_carriers_along_the_worst_direction": {"median_speed_km_per_s": 1.4, "median_lifetime_ps": 8.0, "percent_of_heat_capacity_that_carries_half_the_heat": 0.29}, "frequency_below_which_heat_is_carried_cm-1": {"50%": 48, "90%": 137}, "percent_of_heat_by_frequency_cm-1": {"0 to 50": 52, "50 to 100": 31, "100 to 150": 9, "150 to 200": 0, "200 to 250": 2, "250 to 300": 3, "over 300": 3}, "percent_of_heat_by_branch": {"1": 13, "2": 17, "3": 23, "4": 7, "5": 3, "6": 3, "7 to 36": 34}, "modes_that_carry_the_most_heat": [{"branch": 3, "at": "q = (1/15, 0, 0)", "equivalent_wavevectors": 2, "frequency_cm-1": 24, "speed_km_per_s": 4.1, "lifetime_ps": 19, "percent_of_heat": 2.2}, {"branch": 3, "at": "q = (0, 1/5, 0)", "equivalent_wavevectors": 2, "frequency_cm-1": 14, "speed_km_per_s": 3.1, "lifetime_ps": 44, "percent_of_heat": 2.1}, {"branch": 3, "at": "q = (1/15, 1/5, 0)", "equivalent_wavevectors": 4, "frequency_cm-1": 27, "speed_km_per_s": 3.9, "lifetime_ps": 11, "percent_of_heat": 1.8}, {"branch": 2, "at": "q = (1/15, 0, 0)", "equivalent_wavevectors": 2, "frequency_cm-1": 14, "speed_km_per_s": 2.4, "lifetime_ps": 44, "percent_of_heat": 1.7}, {"branch": 3, "at": "q = (0, 0, 1/5)", "equivalent_wavevectors": 2, "frequency_cm-1": 29, "speed_km_per_s": 3.5, "lifetime_ps": 16, "percent_of_heat": 1.6}, {"branch": 2, "at": "q = (0, 0, 1/5)", "equivalent_wavevectors": 2, "frequency_cm-1": 16, "speed_km_per_s": 2.4, "lifetime_ps": 33, "percent_of_heat": 1.6}, {"branch": 2, "at": "q = (1/15, 1/5, 1/5)", "equivalent_wavevectors": 8, "frequency_cm-1": 26, "speed_km_per_s": 2.5, "lifetime_ps": 10, "percent_of_heat": 1.4}, {"branch": 3, "at": "q = (1/15, 1/5, 1/5)", "equivalent_wavevectors": 8, "frequency_cm-1": 36, "speed_km_per_s": 2.9, "lifetime_ps": 7.6, "percent_of_heat": 1.4}], "heat_capacity_weighted_anharmonic_linewidth_percent_of_frequency": 5.8, "cubic_forces_at_classical_thermal_displacements_percent_of_harmonic": 29, "four_phonon_percent_of_heat_carrying_phonons_scattering": 20, "tunnelling_percent_of_conductivity": 13}, "ground_state": {"method": "r²SCAN+rVV10", "program": "dft", "energy_above_hull_meV_per_atom": 0, "magnetic_order": "none"}, "notes_on_the_results": {"notes": ["The conductivity would be 30% higher without four-phonon scattering, and 1% lower in the relaxation-time approximation.", "Our own correction for the longest sound waves, which phono3py's mesh samples poorly, gives 8% of the conductivity.", "The grains' walls are taken to scatter every phonon. The conductivity in grains includes 0.14 W/(m K) of tunnelling, which was calculated again with the walls' scattering added to the modes' widths. The values by axis within one grain include tunnelling.", "Tunnelling isn't calculated again for the mean values without four-phonon scattering and with one isotope of each element, but is held at 0.14 W/(m K).", "By the fitted force constants, the lowest optical mode at Γ is 50 cm⁻¹, with 50% of its kinetic energy on Cs, 32% on Ce and 13% on S; and the lowest mode of the waves that double the cell, at q = (0, 0, 1/2), is 29 cm⁻¹, moving the atoms mostly along b, with 38% of its kinetic energy on Cs, 29% on Ce, 20% on S (14% on S2) and 13% on Cu. Under 40 cm⁻¹ the fit can be off by tens of cm⁻¹, and can hide a weak instability. A mode can be low because its atoms are heavy, so these shares needn't show which atom is held most loosely.", "At 600 K its phonons are strongly damped. Heat then also shifts their frequencies, which is left out, and can change the value by a third or more.", "A separate calculation of its harmonic spectrum, by frozen waves, found no imaginary mode at its own wavevectors.", "The remaining notes are on the crystal's structure and ground state.", "Its Ce comes out tetravalent, with no moment, which is doubtful in a compound without N, O, F or Cl: in our tests Ce was trivalent in all 30 such compounds that had a gap and a measured structure, though most of their formulas ask for that. So the real crystal, if it exists, may have moments on Ce, and then a narrower gap or none, whatever the method's usual error."]}, "run_times": {"this_property": ["Drawing of randomly displaced supercells: 2 s on 4 vCPUs (AMD EPYC).", "r²SCAN+rVV10 single point, 122 runs: from 10 s (48 atoms, 4 k-points) to 48 s (60 atoms, 18 k-points) on 16 vCPUs (AMD EPYC), summing to 36 min.", "r²SCAN DFPT permittivity and Born charges with their ground state (12 atoms, 80 k-points, 80-point k-mesh for the field's response in a reduced basis, 336-point k-mesh for the sum of the electric susceptibility): 4.2 min on 16 vCPUs (AMD EPYC).", "phono3py and FourPhonon, phonon Boltzmann transport with three-phonon scattering and randomly sampled four-phonon processes, after a fit of force constants to given forces (12 atoms, 750 three-phonon q-points): 4.3 min on 16 vCPUs (AMD EPYC).", "Together these used 12 vCPU-hours."]}}